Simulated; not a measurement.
{"film": "amorphous InGaZnO₄ of low density (4.75 g/cm³)", "defect": "one H in an oxygen vacancy", "method": "Plane-wave PAW DFT in VASP 6.6.1, with the potentials In_d, Ga_d_GW, Zn, O and H, at 450 eV, in a periodic amorphous cell of about 72 metal atoms, made self-consistent at the one k-point (¼, ¼, ¼). Each run begins with a rough one in PBEsol, which in a charged cell gives a BRMIX warning, as it starts from neutral atoms. Every run is a single point at a structure that r²SCAN relaxed in our DFT code, in a cell that a learned potential had quenched. A defect's structure is a minimum from a search about one site. It needn't be the lowest there, nor its charge the stable one. The cell has one defect for about 100 O, and a uniform background cancels any charge. Its O are matched to the perfect film's by the least movement, which also names any vacant site, and a distance from the defect is from the nearest of that site and its H. r²SCAN and LAK are meta-GGAs, and HSE06 is a screened hybrid. A shift is a core electron's binding energy, as XPS sees it, less its element's mean in the perfect cell. An initial-state shift has no hole, and is that of the depth of r²SCAN's 1s level, for the metals too. A shift with the hole comes from the cost in total energy of taking an electron from one atom's O 1s, In 3d, Ga 2p or Zn 2p shell and out of the cell, while the valence electrons relax, without spin, and the atoms and the other core electrons are held. That cost less the 1s level's depth is set against its mean over eight O, or two atoms of that metal, drawn at random from the perfect cell, and the difference is added to the initial-state shift. A defect's cell is aligned with the perfect one on the levels of the half of the atoms that lie furthest from the defect. The atoms described are any hydroxyl's O, the nearest metal to any H on metal and, where electrons are trapped, the nearby metal or pair of metals whose spheres gain most s electrons in r²SCAN. Beside an H, those must also match the metals that hold the electrons in our DFT code. If that leaves no O or no metal, the most changed one is added, which is that within 4 Å whose 1s level the defect moves most, up or down. In, Ga and Zn count as bonded to O within 2.65, 2.35 and 2.5 Å, and to H within 2.45, 2.2 and 2.25, and H to O within 1.3.", "film's_making": "The film is modelled by 8 cubic, periodic and stoichiometric cells of 168 atoms, with no surface and no hydrogen of their own. A learned potential cooled each from a melt, at 10 K/ps from 1,900 to 700 K, in a swollen box that it then released, which left it less dense, with wider voids. r²SCAN relaxed the cells to zero pressure, though a cube keeps a shear stress of about 1 GPa, and aged them: it put a vacancy (neutral, and +2) or a proton at each O, or a hydride beside each metal atom, relaxed, undid that and relaxed again, and kept any form that was over 0.04 eV lower with no O–O or metal–metal bond. A wider search can still find lower ones. A sputtered or ALD film isn't made so, and its structure may differ.", "known_errors": "An initial-state shift can have the wrong sign beside a defect: in our first 450 or so defects, r²SCAN's hole added 0.4 to 1.0 eV at a hydroxyl, and took 0.3 to 1.0 eV from a metal with trapped electrons, 0.2 ± 0.1 from a hydride's metal and 0.1 ± 0.2 from an O beside a vacancy. Beside a charged defect that was alone, with no free carriers, the shifts would be roughly 0.2 eV higher for each positive charge and lower for each negative one, which can be 100% of them, and that isn't added. The few drawn atoms leave the zero of the shifts with a hole unsure by about 0.04 eV, or 8% of a shift of 0.5 eV. In five defects' cells, a cutoff of 600 eV or four k-points moved r²SCAN's shifts by at most 0.01 eV, or 2% of their mean size. Between gases, such shifts were within about 5% of those of PySCF with all electrons, though each metal had only two or three gases. No larger cell was tried, and no second code has repeated a film.", "lab_check": "Against hydroxyls' measured O 1s shifts in eight crystalline hydroxides and oxyhydroxides, r²SCAN's were 14% (0.16 eV) off on average, mostly too small, which passes our bar of 25%. LAK's and HSE06's were 12% off. In amorphous InGaZnO₄, ZnGa₂O₄ and ZnAl₂O₄, seven separations of O 1s from a metal's line, less the same in that metal's own oxide, were 92% (0.23 eV) off in r²SCAN, which misses that bar, though the sources themselves scatter by 0.1 to 0.3 eV. The shifts of metal–metal bonds in GaSe and InSe had the right sign and were 33% too small, but are too few for a test. No shift at a vacancy or a hydride was checked.", "series": "XPS shifts: single H atoms in oxygen vacancies in amorphous InGaZnO₄ of low density (4.75 g/cm³)", "cell": {"name": "cell 2, site 110", "atoms_with_no_defect": "In24 Ga24 Zn24 O96", "side_Å": 13.91, "film's_density_g/cm³": 4.75}, "charge": "−1", "hydrogen_is": "H on metal", "metals_about_the_vacant_site_in_the_perfect_film": "In2Ga", "atoms_within_4_Å_of_the_defect_or_described_below,_by_their_numbers_in_this_cell,_xyz_in_Å": "the vacant site: 1.25 1.38 0.42; H 167: 0.00 0.00 0.00; In 14: -0.20 1.35 -1.25; Ga 40: 1.69 1.61 2.26; In 15: 3.19 1.50 0.07; In 3: -0.39 -2.00 -0.13; O 161: 1.76 0.91 -1.99; O 86: -0.91 2.81 0.10; O 72: 1.84 -0.22 2.46; O 123: -2.22 -1.37 -0.92; O 110: 0.99 -2.11 -1.76; O 108: 3.36 -0.64 -0.41; O 155: -1.37 0.52 -2.72; Ga 43: 2.29 -0.87 -1.92; O 102: 0.19 1.99 3.33; O 101: 1.24 -2.74 1.05; Zn 53: 0.07 4.33 -0.48; O 125: -1.59 -2.41 1.66; Zn 70: 2.70 -1.52 1.31; O 148: 3.63 3.03 -1.37; O 89: 0.37 3.23 -2.37; O 130: 2.90 2.26 3.46; Ga 30: -3.04 -0.19 -2.09; Zn 48: -3.23 -1.89 0.57; O 143: -2.78 1.59 2.08; In 11: 2.47 2.60 -3.07", "about_this_form": ["This form is a minimum in r²SCAN, but not in HSE06. Relaxing it in HSE06 in our DFT code led to another structure, with a move of 0.6 Å and a formation energy about 0.1 eV lower. All values here, HSE06's included, are at r²SCAN's structure.", "Its H is bonded as at charge +1, and metals nearby trap the two further electrons. Except in Ga-rich films with no In, such forms nearly always lie over their site's form at +1 in HSE06, even with the Fermi level at the conduction edge."], "atoms": [{"line": "O 1s of atom 123", "is": "the most changed O within 4 Å", "neighbours_(and_how_many_O_each_metal_has)": "Ga at 1.85 Å (5 O), Zn at 1.88 Å (4 O), In at 2.09 Å (5 O)", "from_the_defect_Å": 2.77, "in_the_perfect_film": "Zn at 1.90 Å (4 O), Ga at 2.02 Å (4 O), In at 2.13 Å (5 O), In at 2.30 Å (6 O)", "moved_from_there_Å": 1.31, "initial-state_shift_in_r²SCAN_eV": -0.67, "of_which_the_change_from_the_perfect_film_eV": -1.28, "shift_with_the_hole_eV": {"r²SCAN": -0.64, "LAK": -0.65, "HSE06": -0.68}}, {"line": "In 3d of atom 14", "is": "the nearest metal to an H on metal", "neighbours": "O at 2.05, 2.12, 2.14 and 2.26 Å; H at 1.85 Å; nearest metal Zn at 3.09 Å", "from_the_defect_Å": 1.85, "in_the_perfect_film": "O at 2.11, 2.13, 2.13, 2.14, 2.28 and 2.30 Å; nearest metal Zn at 3.05 Å", "moved_from_there_Å": 0.08, "initial-state_shift_in_r²SCAN_eV": 0.46, "of_which_the_change_from_the_perfect_film_eV": 0.51, "shift_with_the_hole_eV": {"r²SCAN": 0.29, "LAK": 0.29, "HSE06": 0.33}}, {"line": "In 3d of atom 15", "is": "a metal with a share of the trapped electrons", "neighbours": "O at 2.15, 2.17, 2.19 and 2.58 Å; nearest metal Ga at 2.65 Å", "from_the_defect_Å": 1.97, "in_the_perfect_film": "O at 2.09, 2.11, 2.14, 2.16 and 2.22 Å; nearest metal Ga at 2.92 Å", "moved_from_there_Å": 0.18, "s_electrons_gained_in_r²SCAN": 0.16, "initial-state_shift_in_r²SCAN_eV": 0.58, "of_which_the_change_from_the_perfect_film_eV": 0.23, "shift_with_the_hole_eV": {"r²SCAN": 0.09, "LAK": 0.11, "HSE06": 0.09}}, {"line": "Ga 2p of atom 40", "is": "a metal with a share of the trapped electrons", "neighbours": "O at 1.82, 1.85 and 1.88 Å; nearest metal In at 2.65 Å", "from_the_defect_Å": 1.9, "in_the_perfect_film": "O at 1.82, 1.82, 1.83 and 1.88 Å; nearest metal In at 2.92 Å", "moved_from_there_Å": 0.31, "s_electrons_gained_in_r²SCAN": 0.06, "initial-state_shift_in_r²SCAN_eV": -0.15, "of_which_the_change_from_the_perfect_film_eV": -0.08, "shift_with_the_hole_eV": {"r²SCAN": -0.7, "LAK": -0.73, "HSE06": -0.69}}], "other_atoms_within_4_Å": {"columns": "the atom (and its neighbours), its distance from the defect in Å, its initial-state shift in r²SCAN, and the change in that from the perfect film, in eV", "rows": ["In 3 (5 O and 1 H, was 5 O) 2.04 -0.25 -0.27", "O 161 (In3Ga, was In2Ga) 2.51 0.36 0.53", "O 86 (InGaZn) 2.61 0.28 0.30", "O 72 (InGaZn) 2.66 -0.41 -0.17", "O 110 (In2Ga) 2.92 -0.23 -0.10", "O 108 (In2GaZn) 3.03 0.30 -0.07", "O 155 (InGa2) 3.09 0.01 0.20", "Ga 43 (4 O) 3.12 0.06 0.16", "O 102 (Ga2Zn) 3.16 0.06 -0.55", "O 101 (InZn3) 3.19 -0.29 -0.11", "Zn 53 (4 O) 3.30 0.34 0.13", "O 125 (In2Zn2) 3.33 -0.55 -0.29", "Zn 70 (4 O) 3.36 -0.31 -0.07", "O 148 (In3) 3.41 0.41 -0.13", "O 89 (In2GaZn) 3.47 0.41 0.27", "O 130 (Ga2, was InGa2) 3.57 -0.72 -0.94", "Ga 30 (5 O, was 4 O) 3.69 -0.27 -0.33", "Zn 48 (4 O) 3.79 -0.04 -0.48", "O 143 (Ga3, was Ga3Zn) 3.82 0.43 -0.82", "In 11 (5 O) 3.90 0.17 0.19"]}, "initial-state_shifts_in_r²SCAN_of_the_cell's_95_O": {"mean_change_from_the_perfect_film_of_the_14_within_4_Å_eV": -0.23, "greatest_eV": {"here": 1.18, "at_the_same_sites_in_the_perfect_film": 1.26}, "number_over_+0.8_eV": {"here": 1, "at_the_same_sites_in_the_perfect_film": 3}}, "rough_addition_to_the_shifts_beside_the_defect_if_it_were_alone,_with_no_background_or_free_carriers,_as_a_point_charge_in_the_film's_calculated_static_permittivity_eV": -0.31, "mean_seconds_for_one_hole_on_16_vCPUs,_with_the_last_two_starting_from_r²SCAN's_orbitals": {"the start in PBEsol": 309, "r²SCAN": 468, "LAK": 556, "HSE06": 2703}, "run_times": ["r²SCAN ground state, with core levels and field gradients, in VASP, 2 runs (168 atoms): 542 to 980 s each on 16 vCPUs (AMD EPYC, Intel Xeon).", "single points with a core hole in r²SCAN, then LAK, then HSE06, in VASP, 4 runs (168 atoms): 3,528 to 4,499 s each on 16 vCPUs (AMD EPYC).", "LAK ground state, with core levels and field gradients, in VASP (168 atoms): 1,233 s on 16 vCPUs (AMD EPYC).", "HSE06 ground state, with core levels and field gradients, in VASP (168 atoms): 2,478 s on 16 vCPUs (AMD EPYC)."]}